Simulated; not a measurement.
{"formula": "Y2Fe2CP2", "space_group": "C2/m", "property": "magnetocrystalline anisotropy and orbital moments", "method": {"name": "r²SCAN with spin–orbit coupling, in the projected form, by second variation, summed by tetrahedra", "program": "dft", "known_error": "On 20 ferromagnetic metals in our tests, given their measured structures and orders, it had the measured easy direction for 16 and the anisotropy constant within a factor of two for 10, but another order can reverse its sign. r²SCAN has no unique form for spins that can tilt. On 60 random magnets with small cells, in the DFT code but with smearing, older PAW data and coarser k-meshes, the spin–orbit part in its multicollinear form, which we trust less, differed from the projected form's by a median of 21%, and had the other sign for 6. In the projected form, second variation came within 10% of self-consistent runs for 56 of the 58 of those that had both."}, "notes": ["In the calculated order, spins are opposed in half of the Fe–Fe pairs at 2.76 Å and in all at 3.61 Å. The real crystal's pattern can be another.", "The anisotropy is for 0 K, and includes the dipolar energy. We haven't tested the orbital moments against measurements.", "The remaining notes are on the crystal's structure and ground state.", "r²SCAN puts the magnetic metals Cr, Fe and Co too low in energy beside many of their compounds, so one that has been made can seem unstable, most of all where that element is among its competing phases.", "r²SCAN can give a metal moments that are too large, or that the real one lacks, and can choose the wrong order."], "caution": "The crystal's structure or ground state is in some doubt; see the notes after the results.", "values": {"anisotropy_constant_MJ_per_m3": 0.74, "anisotropy_energy_meV_per_magnetic_atom": 0.25, "easy_axis": "[1 0.40 0.27]", "hard_axis": "[0.21 1 0.94]", "direction_is_clear_of_the_k_point_error": true, "orbital_moments_μB": {"spins along [1 0.40 0.27]": {"Fe": 0.051}, "spins along [−0.20 1 −0.52]": {"Fe": 0.031}}}, "structure": {"cell": {"a": 10.636, "b": 3.751, "c": 6.591, "beta": 125.21}, "sites": [["Y", "4i", 0.4407, 0, 0.697], ["Fe", "4i", 0.1935, 0, 0.0812], ["C", "2a", 0, 0, 0], ["P", "4i", 0.1797, 0, 0.722]], "relaxed_in": "r²SCAN", "starting_structure": "a calculated one, made by putting other elements into a structure from the Materials Project or the Crystallography Open Database and relaxing it with the learned potential PET-OMat"}, "ground_state": {"method": "r²SCAN", "program": "dft", "energy_above_hull_meV_per_atom": 176, "magnetic_order": "antiferromagnetic"}, "notes_on_the_results": {"notes": ["Spin–orbit coupling is added to the collinear state by second variation. In r²SCAN the spin moments within atomic spheres are Fe ±1.61 μB.", "The easiest direction is [1 0.40 0.27]. Spins along [−0.20 1 −0.52] cost 0.248 meV per magnetic atom more, and along [0.21 1 0.94], the hardest, 0.292. The barrier between the first two is K = 0.74 MJ/m³, to within about 0.02 from the k-points and how they are summed. The order has less symmetry than the crystal, and this is for the domain whose spins are reversed by the shortest step along [110] and kept by that along [1 −1 0].", "In meV per magnetic atom, the energy along [−0.20 1 −0.52] less that along [1 0.40 0.27] is made of +0.234 from spin–orbit coupling in second variation with smearing, +0.014 from removing the smearing and +0.000 from the dipolar fields between the atoms (without a sample's shape). Half the change in each element's spin–orbit energy is Y +0.046, Fe +0.177, C −0.002, P +0.011. That splits what two elements cause together equally between them, and would add up to the first part if second order were exact.", "Orbital moments are means over a site's atoms, projected on orthogonalised (Löwdin) atomic orbitals, in second variation, and positive where parallel to the atom's spin.", "The dipolar part is summed over the spin density of the run without spin–orbit coupling. It leaves out each atom's field on itself, taking an atom to be all the points that lie nearest to it. With touching spheres as the atoms, it would be −0.002 meV per magnetic atom, in place of +0.000.", "In its projected form, r²SCAN sees the spin density only along the direction that is being tested, so a tilt of the spins away from that direction has no exchange field.", "The finest k-mesh has 1,680 points. The directions' energies are summed on it by tetrahedra, which have no smearing but converge more slowly with the k-mesh. The density, the spin and orbital moments and the elements' shares have a Gaussian smearing of 0.1 eV. The PAW data and the cutoff, of 561 eV, are the defaults of the DFT code.", "The remaining notes are on the crystal's structure and ground state.", "In its magnetic order, a distortion shifts atoms by up to 0.01 Å, which is averaged out in the structure that is given."]}, "run_times": {"this_property": ["r²SCAN single point (14 atoms, 210 k-points, spin-polarised): 85 s on 8 vCPUs (Intel Xeon).", "NumPy and SciPy, dipolar sum over the spin density: 7 s on 8 vCPUs (Intel Xeon).", "r²SCAN single point with force-theorem magnetic anisotropy, continued from the converged state (14 atoms, 210 k-points, 1,680-point k-mesh for the non-self-consistent bands, spin-polarised): 20 min on 8 vCPUs (Intel Xeon).", "Together these used 2.8 vCPU-hours."]}}